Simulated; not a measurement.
{"formula": "MoTeS", "space_group": "P6_3mc", "property": "spin–orbit splittings at the band edges", "method": {"name": "r²SCAN with spin–orbit coupling", "program": "dft", "known_error": "In our tests on 11 semiconductors with no atom heavier than tellurium, r²SCAN's split-off energies were typically 5% under the measured ones (in Carrier and Wei, arXiv:cond-mat/0403409), while its gaps are usually too narrow, and its spin splittings have had only one test against measurement (Sakano et al., arXiv:1205.3005)."}, "notes": ["The bands, and so the gap, were made self-consistent with spin–orbit coupling, with no atom moved.", "Coordinates of k are in the reciprocal axes of the conventional cell.", "The remaining notes are on the crystal's structure and ground state.", "Without spin–orbit coupling, a narrow gap in r²SCAN+rVV10 of a compound of Sb, Te, Hg or Tl can be too wide as well as too narrow."], "values": {"r²SCAN_gap_without_the_coupling_eV": 0.61, "r²SCAN_gap_with_the_coupling_eV": 0.6, "valence_top_at": "Γ", "conduction_bottom_at": "near k = (0.19, 0.19, 0)", "valence_spin_splitting_meV": 0, "valence_spin_splitting_coefficient_α_eV_Å": "under 0.05", "conduction_spin_splitting_meV": 23}, "structure": {"cell": {"a": 3.352, "c": 13.166}, "sites": [["Mo", "2b", "1/3", "2/3", 0], ["Te", "2b", "1/3", "2/3", 0.3559], ["S", "2b", "1/3", "2/3", 0.6113]], "relaxed_in": "r²SCAN+rVV10", "starting_structure": "a calculated one from the Open Quantum Materials Database"}, "ground_state": {"method": "r²SCAN+rVV10", "program": "dft", "energy_above_hull_meV_per_atom": 55, "magnetic_order": "none"}, "notes_on_the_results": {"notes": ["Without the coupling, neither edge is a threefold level that lies clear of the other bands, so no split-off energy is given.", "Spins at the valence edge: the band's two branches lie within 1 meV of each other. Near Γ they have no splitting that is linear in k, or one with a coefficient under 0.05 eV Å. The fit gives about 0.043, which is too small to be resolved here.", "Spins at the conduction edge: the band's two branches lie 23 meV apart. The edge is a valley away from the k-points at which time reversal makes them meet, so it has no linear coefficient."]}, "run_times": {"this_property": ["r²SCAN single point, 2 runs (6 atoms): 4 s (98 k-points) and 8 s (363 k-points) on 4 vCPUs (AMD EPYC).", "r²SCAN single point with band energies, 3 runs (6 atoms, 243 k-points): from 7 s (bands at 20 k-points) to 14 s (bands at 97 k-points) on 4 vCPUs (AMD EPYC), summing to 29 s.", "r²SCAN+SOC single point with band energies (6 atoms, 128 k-points, with a search for the band edges over many further k-points): 14 s on 16 vCPUs (AMD EPYC).", "Together these used 6.5 vCPU-minutes."]}}